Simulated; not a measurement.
{"step": "SiH3Br* → SiH2Br* + H*", "face": "Mo₅Si₃(110)", "about": "Part of a network of reactions for the thermal atomic layer deposition of Mo5Si3 on itself. The slab was cut from the crystal at rev-vdW-DF2's lattice (a = 9.661, c = 4.905 Å), and is 6.8 Å thick, with its lowest 39% of atoms held and Si outermost. In rev-vdW-DF2 it had the lowest surface energy of 18 endings of 3 low-index faces that aren't polar, each in its smallest cell, at chemical potentials midway between those of the film's equilibria with its two neighbouring solids. In rev-vdW-DF2's tests of this slab with Cl, CO and an adatom, a finer k-mesh than the energies' moved an energy of adsorption by up to 0.01 eV (0.7%), a wider cell (where the site was the same) by 0.010 eV (0.5%), and more held layers by 0.11 eV (5.8%), where the percentages are of those energies' mean size.", "method": "Plane-wave PAW DFT in our DFT code. rev-vdW-DF2 made the structures and vibrations, from starts that learned potentials proposed, and r²SCAN+rVV10, optB88-vdW and RPBE are single points on those structures. optB88-vdW is close kin to rev-vdW-DF2, so their agreement shows little, and RPBE has no dispersion, so it binds large fragments too weakly. A star marks what is adsorbed. Each fragment is alone in its cell on a clean face, where a film that grows is crowded and rough. Energies are electronic, with no zero-point energy unless they say so. The slab is Mo30Si24, with its lowest 21 atoms held, in a cell of 1.01 nm² by 22.5 Å, with a dipole correction. Its k-mesh is 2×2 shifted for structures and 3×3 for energies, which are extrapolated from a Gaussian smearing of 0.2 eV. Each energy had a search for lower electronic states. rev-vdW-DF2's also tested for a magnet, and the other methods have spin only where it found one. Wavenumbers are with the slab held still, so by the reduced mass the stretch of a bond to one of its atoms is too low, by up to about half where that atom is much the lighter. Reactants and products are each at their lowest found, and apart, from runs that aren't among those timed here. For a metal complex that any cycle doses, a whole silane, H2, O2, O3 and N2O, that is only among the forms in which it lands from the gas. Free molecules and solids were relaxed in rev-vdW-DF2 too, in cells and meshes of their own, and each method has one cutoff for them and the slab. Atoms count as bonded within 1.22 times the sum of their covalent radii plus 0.1 Å, and hollows of different stacking aren't told apart.", "search": "The learned potential PET-MAD began 18 scans and 40 guesses with the bonds half made, and refined the lowest, which it also tried at 24 other places. Another learned potential climbed from 32 copies of the lowest tops. DFT tried 3 of the lowest paths, and a lower one may exist. Moves between sites and conformers are taken to be faster than the step. One calculator jumped between all these structures, which is the likely cause of any warning on its trajectory's energy.", "known_errors": ["Against 15 barriers of small molecules on Ru, Rh, Ir and NiAl, derived from measurements (three are those of functionals that match molecular beams, one of them RPBE), the mean absolute error was 0.41 eV (46% of the mean size) in rev-vdW-DF2, 0.50 (55%) in r²SCAN+rVV10, 0.35 (39%) in optB88-vdW and 0.16 (18%) in RPBE. On average rev-vdW-DF2 put the 7 from the gas 0.56 eV (77%) too low, the 5 splittings on the surface 0.29 eV (31%) too low and the 3 recombinations 0.28 eV (22%) too high. In rev-vdW-DF2, 29 differences between them of over 0.2 eV (0.87 on average) were 58% off, and 86% had the right sign. So rev-vdW-DF2 missed our pass mark (0.2 eV and 25%, with differences under 50% off and 85% right in sign). RPBE met it. Trends between faces are barely tested. No measured case had a halogen, a precursor or a large ligand, or was on Mo or a silicide.", "A random 162 steps were searched again on PET-MAD alone, about three times as hard and from another seed. In rev-vdW-DF2 its top was over 0.1 eV lower (about 14% of a typical barrier) in 24, and that much higher in 11. Only 10 of the lower ones were converged saddles that lead to the products, and those were at most 0.5 eV lower.", "As a test of the program alone, VASP made r²SCAN+rVV10 single points on the same structures for 1099 steps of smaller fragments without spin. Its barriers differed from our DFT code's by a mean 0.004 eV (0.6% of their mean size), and by at most 0.03."], "outcome": "The top is a saddle that was converged on DFT's forces, with a negative curvature along its mode. DFT relaxations from its two sides gave the structures before and after it. Those could stop at 0.05 eV/Å, so either may be a shelf and no true minimum.", "top_above_the_reactants_eV": {"rev-vdW-DF2": 0.0, "r²SCAN+rVV10": 0.0, "optB88-vdW": 0.0, "RPBE": 0.0, "range": "0.00 eV, of values near zero (0.00 eV without RPBE)"}, "top_above_the_free_molecule_eV": {"rev-vdW-DF2": -1.34, "r²SCAN+rVV10": -1.47, "optB88-vdW": -1.23, "RPBE": -0.55, "range": "0.92 eV, 80% of their mean size (0.24 eV without RPBE)", "signs": "agree"}, "reaction_energy_eV": {"rev-vdW-DF2": -0.75, "r²SCAN+rVV10": -0.76, "optB88-vdW": -0.8, "RPBE": -0.74, "range": "0.06 eV, 8% of their mean size (0.05 eV without RPBE)", "signs": "agree"}, "rates": {"about": "By transition-state theory, at kT/h over the highest in free energy of the top and the two sides, with no tunnelling, diffusion or count of equivalent paths. Where two fragments meet, a constant is per site, and is to be multiplied by both coverages. The adsorbate's atoms vibrate harmonically on a rigid slab, with imaginary modes and those under 50 cm⁻¹ raised to that, which understates the entropy of what is loosely bound.", "°C": [200, 300, 400], "forward": {"rev-vdW-DF2_zero_point_change_to_the_top_eV": -0.02, "rev-vdW-DF2_prefactor_over_the_top_at_300_°C_per_s": "3.7e+12", "log10_rate_constant_per_s": {"rev-vdW-DF2": [12.7, 12.7, 12.7], "r²SCAN+rVV10": [12.7, 12.7, 12.7], "optB88-vdW": [12.7, 12.7, 12.7], "RPBE": [12.7, 12.7, 12.7], "range": [0.0, 0.0, 0.0], "range_without_RPBE": [0.0, 0.0, 0.0]}}, "backward": {"rev-vdW-DF2_zero_point_change_to_the_top_eV": -0.02, "rev-vdW-DF2_prefactor_over_the_top_at_300_°C_per_s": "5.3e+12", "log10_rate_constant_per_s": {"rev-vdW-DF2": [4.9, 6.3, 7.2], "r²SCAN+rVV10": [4.8, 6.2, 7.2], "optB88-vdW": [4.4, 5.9, 6.9], "RPBE": [5.0, 6.4, 7.3], "range": [0.6, 0.5, 0.4], "range_without_RPBE": [0.5, 0.4, 0.3]}}, "from_the_gas": {"about": "Of an ideal gas that is trapped at every collision, and then either leaves or takes this step, on 15 sites a nm².", "collisions_per_site_and_s_at_10_Pa": [7700.0, 7000.0, 6400.0], "log10_chance_per_collision": {"rev-vdW-DF2": [0.0, 0.0, 0.0], "r²SCAN+rVV10": [0.0, 0.0, 0.0], "optB88-vdW": [0.0, 0.0, 0.0], "RPBE": [0.0, -0.1, -0.2], "range": [0.0, 0.1, 0.2], "range_without_RPBE": [0.0, 0.0, 0.0]}}}, "in_rev-vdW-DF2": {"apart": {"SiH3Br*": "Si to 2 Mo; H to 1 Mo (×2)", "H*": "H to 2 Mo", "SiH2Br*": "Si to 2 Mo; H to 1 Mo"}, "along_the_path": {"before": {"eV_against_the_top_on_the_structures_mesh": 0.0, "parting_Si1–H4_Å": 1.69, "bonded": "Si to 2 Mo; H to 1 Mo (×2)"}, "top": {"eV_against_the_top_on_the_structures_mesh": 0.0, "parting_Si1–H4_Å": 1.79, "bonded": "Si to 2 Mo; H to 1 Mo (×2)"}, "after": {"eV_against_the_top_on_the_structures_mesh": -0.03, "parting_Si1–H4_Å": 2.19, "bonded": "Si to 2 Mo; H to 1 Mo; H to 1 Mo and 1 Si"}}, "at_the_top": {"bonds_to_the_slab_Å": {"Si1–Mo(s)": [2.5, 2.58], "H3–Mo(s)": [1.8], "H4–Mo(s)": [1.78]}, "own_bonds_Å": {"Si1–H2": 1.49, "Si1–H3": 1.67, "Si1–H4": 1.79, "Si1–Br5": 2.27}, "bader_charge_e": -0.42, "bader_charges_e": {"Si1": 1.77, "H2": -0.63, "H3": -0.52, "H4": -0.38, "Br5": -0.66}, "work_function_eV": {"clean": 4.92, "with_it": 5.0}, "d_band_centre_of_the_bonded_atoms_when_clean_eV": -0.32, "largest_move_of_a_slab_atom_Å": 0.22, "wavenumbers_cm-1": "62i 32 49 102 265 381 429 466 669 743 782 1213 1562 1613 2137", "structure_Å": "Si1 0.00 0.00 1.30; H2 -0.96 0.63 2.25; H3 -0.76 -1.45 0.95; H4 0.61 1.62 0.83; Br5 1.51 -0.98 2.68; Mo(s) 0.91 0.99 -0.81; Mo(s) -0.97 -1.13 -0.81"}}, "doubts": ["Some of these results are doubtful; see the notes after them."], "notes_on_the_results": {"doubts": ["On PET-MAD the molecule broke as it landed in 11 of 40 tries, so it probably also has a faster way to split than this one."]}, "run_times": ["a search for a fragment's poses with the learned potential PET-MAD (59 atoms): 177 s on 16 vCPUs (AMD EPYC).", "a search for a step's saddles with the learned potential PET-MAD (59 atoms): 1,060 s on 16 vCPUs (Intel Xeon).", "rev-vdW-DF2 search for a saddle and its ends in our DFT code, with the learned potential PET-MAD choosing the steps, 2 runs (59 atoms): 300 to 469 s each on 16 vCPUs (AMD EPYC, Intel Xeon).", "rev-vdW-DF2 relaxation of a slab in our DFT code (54 atoms): 20 s on 16 vCPUs (AMD EPYC).", "rev-vdW-DF2 single point on a slab in our DFT code, with a search for lower electronic states, 3 runs (54 to 59 atoms): 14 to 265 s each on 16 vCPUs (AMD EPYC, Intel Xeon).", "r²SCAN+rVV10 single point on a slab in our DFT code, with a search for lower electronic states, 2 runs (54 to 59 atoms): 105 to 160 s each on 16 vCPUs (Intel Xeon).", "optB88-vdW single point on a slab in our DFT code, with a search for lower electronic states, 2 runs (54 to 59 atoms): 19 to 29 s each on 16 vCPUs (AMD EPYC).", "RPBE single point on a slab in our DFT code, with a search for lower electronic states, 2 runs (54 to 59 atoms): 16 s each on 16 vCPUs (AMD EPYC).", "searches for saddles and their ends with a learned potential, and not DFT (59 atoms): 16 s on one shared H100.", "rev-vdW-DF2 force constants of an adsorbate by finite differences in our DFT code (59 atoms): 206 s on 16 vCPUs (AMD EPYC)."]}